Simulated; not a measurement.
{"formula": "Ba3Pt4Bi4", "space_group": "Immm", "property": "relaxed structure and formation energy", "method": {"name": "r²SCAN+rVV10", "program": "dft"}, "notes": ["A learned potential took the relaxation's first steps, and DFT finished it. No distortion of lower symmetry was looked for, except any that an order of spins or orbitals brings, so the crystal may be unstable against one.", "The values with spin–orbit coupling rest on a further run, with no atom moved. All the others leave it out. In our tests on four compounds of Pb, formation energies lay 0.12 eV per atom below measured enthalpies on average without the coupling, and 0.03 below with it.", "The hull is built from a list of measured and predicted phases of these elements, in the same method. Most of those were relaxed by a learned potential and then loosely by DFT, which in a few left the potential's cell as it was.", "In our tests the cohesive energies of 22 transition metals missed by 0.4 eV per atom on average, and a compound carries its elements' errors in proportion.", "Without spin–orbit coupling, which lowers free atoms of Tl, Pb, Bi and Po, the cohesive energy is too high.", "The states at the Fermi level are averaged over about 0.1 eV.", "A label such as Ba1 counts that element's sites, in the structure's order.", "The formation energy is relative to bcc Ba, fcc Pt and rhombohedral Bi.", "Our list of phases has no other structure of this formula, so none was compared."], "structure": {"cell": {"a": 4.845, "b": 4.893, "c": 26.734}, "sites": [["Ba", "2a", 0, 0, 0], ["Ba", "4j", 0.5, 0, 0.1432], ["Pt", "4i", 0, 0, 0.45], ["Pt", "4j", 0.5, 0, 0.3009], ["Bi", "4i", 0, 0, 0.2498], ["Bi", "4j", 0.5, 0, 0.4035]], "relaxed_in": "r²SCAN+rVV10", "before_relaxation": {"source": "a calculated one from the Alexandria database", "space_group": "Immm", "cell": {"a": 4.894, "b": 4.966, "c": 27.245}, "sites": [["Ba", "2a", 0, 0, 0], ["Ba", "4j", 0.5, 0, 0.1424], ["Pt", "4i", 0, 0, 0.4504], ["Pt", "4j", 0.5, 0, 0.3015], ["Bi", "4i", 0, 0, 0.2495], ["Bi", "4j", 0.5, 0, 0.4033]]}}, "values": {"formation_energy_eV_per_atom": -0.753, "energy_above_hull_meV_per_atom": 37, "cohesive_energy_eV_per_atom": 4.51, "band_gap_eV": 0.0, "states_at_fermi_level_per_eV_per_atom": 0.39, "unenhanced_sommerfeld_coefficient_mJ_per_K2_per_mol_of_atoms": 0.93, "density_g_per_cm3": 10.63, "volume_Å3_per_atom": 28.81, "magnetic_order": "none", "formation_energy_with_spin_orbit_eV_per_atom": -0.687, "band_gap_with_spin_orbit_eV": 0.0, "states_at_fermi_level_with_spin_orbit_per_eV_per_atom": 0.46, "dimensions_of_bonding": 3, "is_polar": false, "nearest_neighbours_Å": {"Pt–Pt": 2.67, "Pt–Bi": 2.72, "Ba–Pt": 3.49, "Ba–Bi": 3.56}, "neighbours": {"Ba1": "4 Bi at 3.56 Å and 8 Pt at 3.69 Å", "Ba2": "6 Pt (2 at 3.49 and 4 at 3.75 Å) and 8 Bi (4 at 3.66, 2 at 3.74 and 2 at 3.76 Å)", "Pt1": "1 Pt at 2.67 Å, 2 Bi at 2.72 Å and 6 Ba (2 at 3.49 and 4 at 3.69 Å)", "Pt2": "5 Bi (1 at 2.74, 2 at 2.78 and 2 at 2.80 Å) and 4 Ba at 3.75 Å", "Bi1": "4 Pt (2 at 2.78 and 2 at 2.80 Å), 4 Bi at 3.44 Å and 4 Ba (2 at 3.74 and 2 at 3.76 Å)", "Bi2": "3 Pt (2 at 2.72 and 1 at 2.74 Å) and 6 Ba (2 at 3.56 and 4 at 3.66 Å)"}, "lowest_mixture_of_other_formulas": [{"formula": "BaPt2Bi2", "space_group": "P2_1/m", "share_of_atoms": 0.727, "formation_energy_eV_per_atom": -0.691, "structure_is_by_analogy": true}, {"formula": "Ba5Bi4", "space_group": "Cmce", "share_of_atoms": 0.164, "formation_energy_eV_per_atom": -1.187, "structure_is_by_analogy": true}, {"formula": "BaPt2", "space_group": "Fd-3m", "share_of_atoms": 0.109, "formation_energy_eV_per_atom": -0.863, "structure_is_from": "the Materials Project"}], "energy_above_that_mixture_meV_per_atom": 37}, "notes_on_the_results": {"notes": ["The relaxed crystal is itself among the listed phases, one from Alexandria.", "No lower state came from starting with parallel spins."], "on_the_method": {"known_error": "On compounds with a large volume per atom in our tests, it missed measured formation enthalpies by 0.06 eV per atom and volumes by 1.7% on average. Its competing phases and elements may have used any of our builds. Put on one zero, their energies agreed within 0.13 meV per atom in nine of ten, but about one magnetic run in fifty ended in another state."}}, "run_times": {"relaxation_and_ground_state": ["The learned potential PET-MAD, first guess at the structure, which DFT may not use (11 atoms): 11 s on 4 vCPUs (Intel Xeon).", "r²SCAN+rVV10 single point, 5 runs (11 atoms): from 12 s (35 k-points, spin-polarised) to 43 s (280 k-points) on 4 vCPUs, summing to 2.0 min.", "r²SCAN+rVV10 relaxation (11 atoms, 120 k-points, 6 steps): 44 s on 4 vCPUs (Intel Xeon 6975P-C).", "r²SCAN+rVV10 single point with band energies (11 atoms, 128 k-points, bands at 156 k-points): 38 s on 4 vCPUs (AMD EPYC 9R45).", "r²SCAN+rVV10 single point with density of states (11 atoms, 72 k-points, 576-point k-mesh for the density of states): 30 s on 4 vCPUs (Intel Xeon 6975P-C).", "r²SCAN+rVV10+SOC single point with density of states (11 atoms, 72 k-points, 576-point k-mesh for the density of states): 32 s on 16 vCPUs (AMD EPYC).", "Together these used 25 vCPU-minutes."]}}